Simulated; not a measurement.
{"formula": "AgIn4Ga2", "space_group": "Cc", "property": "electric field gradients and quadrupole couplings", "method": {"name": "r²SCAN", "program": "dft", "known_error": "In our tests on 74 crystals, 83 quadrupole couplings of various elements lay typically 10% from the measured ones, and within 25% four times in five, though small ones can be far off."}, "notes": ["The gradients are for atoms at rest. Vzz is the tensor's principal value of largest size. A coupling is the size of eQVzz/h, for the isotope's tabulated quadrupole moment Q (Stone, IAEA, INDC(NDS)-0833, 2021). A site's number counts its element's sites in the structure's order.", "Spin–orbit coupling is left out, which can move the gradients at and beside In. In our tests it moved some heavy elements' by next to nothing, and Bi's in Bi₂Se₃ by over half."], "caution": "Some of these results are doubtful; see the notes after them.", "values": {"sites": {"Ag": {"Vzz_1e21_V_per_m2": 2.88, "asymmetry": 0.29}, "In1": {"Vzz_1e21_V_per_m2": 11.9, "asymmetry": 0.13, "isotope": "115In", "quadrupole_coupling_size_MHz": 223, "highest_NQR_line_MHz": 37.1}, "In2": {"Vzz_1e21_V_per_m2": 9.24, "asymmetry": 0.44, "isotope": "115In", "quadrupole_coupling_size_MHz": 172, "highest_NQR_line_MHz": 28.3}, "In3": {"Vzz_1e21_V_per_m2": 7.28, "asymmetry": 0.24, "isotope": "115In", "quadrupole_coupling_size_MHz": 136, "highest_NQR_line_MHz": 22.5}, "In4": {"Vzz_1e21_V_per_m2": 10.4, "asymmetry": 0.44, "isotope": "115In", "quadrupole_coupling_size_MHz": 194, "highest_NQR_line_MHz": 31.9}, "Ga1": {"Vzz_1e21_V_per_m2": -2.85, "asymmetry": 0.79, "Vzz_axis": "towards a neighbouring Ga", "isotope": "69Ga", "quadrupole_coupling_size_MHz": 11.8, "highest_NQR_line_MHz": 6.48}, "Ga2": {"Vzz_1e21_V_per_m2": -1.22, "asymmetry": 0.79, "Vzz_axis": "towards a neighbouring In", "isotope": "69Ga", "quadrupole_coupling_size_MHz": 5.05, "highest_NQR_line_MHz": 2.77}}}, "structure": {"cell": {"a": 8.815, "b": 15.285, "c": 6.562, "beta": 130.88}, "sites": [["Ag", "4a", 0, 0.1241, 0], ["In", "4a", 0.1025, 0.0444, 0.7238], ["In", "4a", 0.1195, 0.4431, 0.0982], ["In", "4a", 0.392, 0.2945, 0.779], ["In", "4a", 0.3489, 0.2221, 0.213], ["Ga", "4a", 0.2892, 0.123, 0.5452], ["Ga", "4a", 0.54, 0.1211, 0.0798]], "relaxed_in": "r²SCAN", "starting_structure": "a calculated one from the Alexandria database"}, "ground_state": {"method": "r²SCAN", "program": "dft", "energy_above_hull_meV_per_atom": 66, "magnetic_order": "none"}, "notes_on_the_results": {"notes": ["At Ga2, a coarser mesh of k-points changes the gradient by 12%.", "By Löwdin's projections, Ga1's p orbital along the axis of Vzz holds 0.77 electrons, and the two across it 0.72 each on average; Ga2's p orbital along the axis of Vzz holds 0.72 electrons, and the two across it 0.67 each on average. These counts move charge from anions to cations, so they compare only between sites with like neighbours, and to about 0.03 electron. In our tests an imbalance of under 0.2 electron followed the gradient poorly.", "At Ag, In1, In2, In3 and In4, a coarser mesh of k-points may change the gradient by up to a quarter, or by 0.04 × 10²¹ V/m² where it is small.", "The remaining notes are on the crystal's structure and ground state.", "The crystal's relaxation moved far from the starting structure."]}, "run_times": {"this_property": ["r²SCAN single point with electric field gradients, 2 runs (14 atoms): 43 s (288 k-points) and 58 s (600 k-points) on 16 vCPUs.", "r²SCAN single point (14 atoms, 288 k-points): 39 s on 16 vCPUs (AMD EPYC).", "Together these used 37 vCPU-minutes."]}}